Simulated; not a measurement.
{"formula": "LaY2Ag4Sn4", "space_group": "Immm", "property": "electric field gradients and quadrupole couplings", "method": {"name": "r²SCAN", "program": "dft", "known_error": "In our tests on 74 crystals, 83 quadrupole couplings of various elements lay typically 10% from the measured ones, and within 25% four times in five, though small ones can be far off."}, "notes": ["The gradients are for atoms at rest. Vzz is the tensor's principal value of largest size. A coupling is the size of eQVzz/h, for the isotope's tabulated quadrupole moment Q (Stone, IAEA, INDC(NDS)-0833, 2021). A site's number counts its element's sites in the structure's order.", "Spin–orbit coupling is left out, which can move the gradients at and beside Sn. In our tests it moved some heavy elements' by next to nothing, and Bi's in Bi₂Se₃ by over half."], "caution": "Some of these results are doubtful; see the notes after them.", "structure": {"cell": {"a": 4.558, "b": 7.519, "c": 15.343}, "sites": [["La", "2a", 0, 0, 0], ["Y", "4j", 0.5, 0, 0.3718], ["Ag", "8l", 0, 0.305, 0.3293], ["Sn", "4h", 0, 0.1886, 0.5], ["Sn", "4i", 0, 0, 0.2196]], "relaxed_in": "r²SCAN", "starting_structure": "a calculated one from the Open Quantum Materials Database"}, "values": {"sites": {"La": {"Vzz_1e21_V_per_m2": 3.63, "asymmetry": 0.47, "Vzz_axis": "along a", "isotope": "139La", "quadrupole_coupling_size_MHz": 18.1, "highest_NQR_line_MHz": 3.79}, "Y": {"Vzz_1e21_V_per_m2": 2.9, "asymmetry": 0.05}, "Ag": {"Vzz_1e21_V_per_m2": -2.42, "asymmetry": 0.2}, "Sn1": {"Vzz_1e21_V_per_m2": 9.37, "asymmetry": 0.77}, "Sn2": {"Vzz_1e21_V_per_m2": 12.9, "asymmetry": 0.78}}}, "ground_state": {"method": "r²SCAN", "program": "dft", "energy_above_hull_meV_per_atom": 0, "magnetic_order": "none"}, "notes_on_the_results": {"notes": ["At Y, Ag, Sn1 and Sn2, a coarser mesh of k-points may change the gradient by up to a quarter, or by 0.04 × 10²¹ V/m² where it is small."]}, "run_times": {"this_property": ["r²SCAN single point with electric field gradients, 2 runs (11 atoms): 12 s (432 k-points) and 17 s (960 k-points) on 16 vCPUs (AMD EPYC)."]}}